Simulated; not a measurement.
{"formula": "Rb2ThF6", "space_group": "P-62m", "property": "Seebeck coefficient against doping and temperature", "of": {"carriers": "electrons"}, "method": {"name": "Boltzmann equation at a constant relaxation time, on r²SCAN's bands with spin–orbit coupling", "program": "The DFT code and BoltzTraP2 26.3.1", "known_error": "In our only tests with gaps over 1 eV in r²SCAN, on three oxides and TiCoSb, whose gaps reach 2.2 eV, it fell short of all 14 measured coefficients, typically by a third."}, "notes": ["BoltzTraP2 interpolated the bands from 76 k-points that symmetry leaves distinct, and misses further points near the edges by about 2 meV.", "Each mass is that of one parabolic band with as many electrons and the same conductivity or Seebeck coefficient.", "The values without an axis are for grains of all orientations side by side.", "While one sign of carrier conducts, the coefficient depends on how the relaxation time changes with energy, and not on its length. The second set of values has scattering in proportion to the density of states, which in doped crystals missed measurements by more, nearly always falling short, and sometimes had the wrong sign.", "Doping only moves the Fermi level in the static crystal's bands, which is crude at 10²¹ per cm³. Phonon drag and polarons are left out, and whether the crystal can be so doped or so heated isn't calculated.", "The remaining notes are on the crystal's structure and ground state.", "The gap of a halide in r²SCAN is typically 25 to 35% too narrow, by our tests."], "caution": "Some of these results are doubtful; see the notes after them.", "values": {"net_doping_per_cm3": [1e+18, 1e+19, 1e+20, 1e+21], "seebeck_coefficient_microvolt_per_K": {"300 K": [-593, -396, -211, -76], "600 K": [-725, -527, -331, -147], "900 K": [-790, -592, -394, -202]}, "seebeck_coefficient_with_scattering_by_density_of_states_microvolt_per_K": {"300 K": [-514, -317, -131, 24], "600 K": [-650, -452, -254, -64], "900 K": [-716, -518, -320, -123]}, "seebeck_coefficient_by_axis_microvolt_per_K": {"a": {"300 K": [-573, -376, -187, -27], "600 K": [-689, -491, -293, -102], "900 K": [-745, -546, -348, -150]}, "c": {"300 K": [-611, -414, -231, -101], "600 K": [-747, -548, -352, -168], "900 K": [-811, -612, -415, -222]}}, "conductivity_over_relaxation_time_1e18_per_ohm_m_s": {"300 K": [0.0085, 0.083, 0.73, 3.5], "600 K": [0.0026, 0.026, 0.25, 1.8], "900 K": [0.0013, 0.013, 0.13, 1.1]}, "conductivity_over_relaxation_time_by_axis_1e18_per_ohm_m_s": {"a": {"300 K": [0.006, 0.059, 0.5, 1.8], "600 K": [0.0014, 0.014, 0.13, 0.85], "900 K": [0.0006, 0.006, 0.059, 0.45]}, "c": {"300 K": [0.013, 0.13, 1.2, 6.9], "600 K": [0.0048, 0.048, 0.47, 3.6], "900 K": [0.0027, 0.027, 0.27, 2.4]}}, "fermi_level_above_the_conduction_band_bottom_eV": {"300 K": [-0.12, -0.06, 0.01, 0.09], "600 K": [-0.34, -0.22, -0.1, 0.03], "900 K": [-0.58, -0.4, -0.23, -0.04]}, "conductivity_mass_in_electron_masses": {"300 K": [3.3, 3.4, 3.8, 8.0], "600 K": [11, 11, 11, 16], "900 K": [21, 22, 22, 26]}, "seebeck_mass_in_electron_masses": {"300 K": [2.2, 2.2, 2.3, 2.6], "600 K": [3.0, 3.0, 3.0, 3.0], "900 K": [3.3, 3.3, 3.3, 3.3]}, "highest_power_factor_over_relaxation_time_1e10_W_per_m_K2_s": {"300 K": 3.4, "600 K": 4.2, "900 K": 4.4}, "doping_at_that_power_factor_per_cm3": {"300 K": 2e+20, "600 K": 5e+20, "900 K": 1e+21}, "seebeck_coefficient_at_that_power_factor_microvolt_per_K": {"300 K": -168, "600 K": -194, "900 K": -202}, "gap_of_these_bands_eV": 7.08}, "structure": {"cell": {"a": 6.854, "c": 3.837}, "sites": [["Rb", "2c", "1/3", "2/3", 0], ["Th", "1b", 0, 0, 0.5], ["F", "3f", 0.2201, 0, 0], ["F", "3g", 0.6657, 0, 0.5]], "relaxed_in": "r²SCAN", "starting_structure": "a measured one from the Crystallography Open Database"}, "ground_state": {"method": "r²SCAN", "program": "dft", "energy_above_hull_meV_per_atom": 0, "magnetic_order": "none"}, "notes_on_the_results": {"notes": ["The bands have a gap of 7.08 eV, against a gap of 7.12 eV without spin–orbit coupling. r²SCAN puts empty f bands too low and filled ones too high, so these results would be unreliable if the narrow f bands of Th lay near a band edge, which this calculation doesn't tell.", "Within 0.3 eV of their bottom, the conduction bands have minima at Γ (one valley), at A (one valley, 0.16 eV higher) and at H (one valley, 0.28 eV higher). Valleys with a barrier of under 15 meV between them count as one.", "The highest power factor is sought among the dopings of 10¹⁷ to 10²¹ per cm³ that give the coefficient the carriers' own sign, and leave the Fermi level within 0.5 eV of the gap. At 900 K it is still rising at one of those limits."]}, "run_times": {"this_property": ["r²SCAN+SOC single point with band energies, 2 runs (9 atoms, 96 k-points): 8 s (bands at 42 k-points) and 15 s (bands at 74 k-points) on 16 vCPUs (AMD EPYC).", "BoltzTraP2, band interpolation and Boltzmann transport (9 atoms, 36 bands, 76 irreducible k-points): 13 s on 4 vCPUs (Intel Xeon).", "BoltzTraP2, band interpolation and search for valleys (9 atoms, 36 bands, 76 irreducible k-points): 3 s on 4 vCPUs (Intel Xeon).", "Together these used 7.2 vCPU-minutes."]}}